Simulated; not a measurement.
{"formula": "MgS", "space_group": "F-43m", "property": "an insulator's gap by self-consistent GW, the same whatever the starting functional", "method": {"name": "QSGW, starting from the crystal as relaxed in r²SCAN", "program": "VASP 6.6.1; our DFT code", "as_run": ["QSGW, by VASP on top of our DFT code's G₀W₀, on the structure that r²SCAN relaxed in our DFT code, without spin–orbit coupling or phonons. Starting from HSE06, the levels and orbitals are iterated in both G and the screening."], "by_quantity": ["band gap, least direct gap: QSGW"], "in_general": "Quasiparticle self-consistent GW iterates the levels and orbitals until they reproduce themselves, so it doesn't depend on the starting functional. Its screening lacks the attraction between electrons and holes and is too weak, so its gaps were 0.55 eV wider than measured ones on average over 154 crystals (Großmann and colleagues, 2025). Spin–orbit coupling and phonons, which both narrow gaps, are left out. Our DFT code calculates the first step and VASP the further cycles. Our own scripts extrapolate the first step in plane waves and k-points, add the cycles' change, corrected for their coarse mesh, and interpolate onto denser bands."}, "notes": ["QSGW, by VASP on top of our DFT code's G₀W₀, on the structure that r²SCAN relaxed in our DFT code, without spin–orbit coupling or phonons. Starting from HSE06, the levels and orbitals are iterated in both G and the screening."], "values": {"band_gap_by_QSGW_in_eV": 6.26, "least_direct_gap_by_QSGW_in_eV": 6.26}, "structure": {"cell": {"a": 5.663}, "sites": [["Mg", "4a", 0, 0, 0], ["S", "4c", 0.25, 0.25, 0.25]], "relaxed_in": "r²SCAN", "starting_structure": "a calculated one from the Open Quantum Materials Database"}, "notes_on_the_results": {"notes": ["Band gap by QSGW: 6.26 eV, direct, at Γ.", "Between the two edge states HSE06 gives a gap of 4.53 eV, one step of GW from it gives 5.71 and QSGW gives 6.26."], "on_the_method": {"caveats": ["The numerical error is about ±0.09 eV, its largest part from the first step's extrapolations."], "uncertainty_of_the_calculation": {"band gap": "0.09 eV"}}}, "run_times": {"this_calculation": ["Our DFT code, G₀W₀@HSE06 quasiparticle energies with their ground state, 2 runs (2 atoms, 111 bands, 100 eV screening cutoff): 8 s (4×4×4 k-mesh) and 9 s (128 k-points) on 4 vCPUs (AMD EPYC).", "Our DFT code, G₀W₀@r²SCAN quasiparticle energies with their ground state, 4 runs (2 atoms, 2×2×2 k-mesh): from 4 s (111 bands, 100 eV screening cutoff) to 23 s (1,523 bands, 600 eV screening cutoff) on 4 vCPUs (Intel Xeon), summing to 43 s.", "Our DFT code, r²SCAN single point with band energies (2 atoms, 6×6×6 k-mesh, bands at 9 k-points): 5 s on 4 vCPUs (Intel Xeon Platinum 8259CL)."]}}